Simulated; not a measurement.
{"formula": "GaAl3N4", "space_group": "P-43m", "property": "surface energy and band edges", "of": {"face": "(2 2 1)", "terminations": ["2 N, with GaAl at 0.38 Å beneath it as cut", "2 Al, with 2 N at 0.36 Å beneath it as cut"]}, "method": {"name": "r²SCAN on a slab", "program": "dft"}, "notes": ["The cut breaks 10.3 Al–N (1.89 Å) and 3.4 Ga–N (1.95 Å) bonds per nm², for the two new faces together.", "The slab's two sides differ, so its energy and stress are their means, and any pair of numbers is in the order of the terminations.", "The slab is bare and stoichiometric. A learned potential (PET-OMat) chose its cut.", "The remaining notes are on the crystal's structure and ground state.", "The gap in r²SCAN is typically 20 to 30% too narrow, by our tests."], "caution": "Some of these results are doubtful; see the notes after them.", "structure": {"cell": {"a": 4.401}, "sites": [["Ga", "1a", 0, 0, 0], ["Al", "3c", 0, 0.5, 0.5], ["N", "4e", 0.2555, 0.2555, 0.2555]], "relaxed_in": "r²SCAN", "starting_structure": "a calculated one from the Open Quantum Materials Database", "slab": {"atoms": 88, "thickness_A": 16.1, "surface_cell": {"a": 6.22, "b": 9.84, "gamma": 71.6}}}, "values": {"mean_surface_energy_J_per_m2": null, "ionisation_energy_eV": null, "electron_affinity_eV": null}, "ground_state": {"method": "r²SCAN", "program": "dft", "energy_above_hull_meV_per_atom": 20, "magnetic_order": "none"}, "notes_on_the_results": {"notes": ["As cut, the slab has an electric field inside, from a polar cut or from charge that passes between its sides, and it wasn't relaxed. Another termination of this face needn't have one. Such a field tilts a slab's levels, and makes its energy depend on its thickness. So its figures are unreliable, and none is given as a value.", "The remaining notes are on the crystal's structure and ground state.", "Another structure of this formula, one from Alexandria in space group Pmn2_1, lies 18 meV per atom below the crystal."], "on_the_method": {"known_error": "None applies, since it gives no value."}}, "run_times": {"this_property": ["The learned potential PET-OMat, first guess at the structure, which DFT may not use (8 atoms): 12 s on 4 vCPUs (AMD EPYC).", "The learned potential PET-OMat, screening and relaxations of candidate slabs, 4 runs (at most 128 atoms): from 37 s (1 face) to 3.0 min (9 faces) on 16 vCPUs (Intel Xeon), summing to 7.7 min.", "r²SCAN single point, 15 runs (cell with vacuum): from 13 s (48 atoms, 6 k-points) to 3.3 min (88 atoms, 81 k-points) on 16 vCPUs (AMD EPYC), summing to 17 min.", "r²SCAN single point, 9 runs: from 5 s (8 atoms, 160 k-points) to 71 s (8 atoms, 3,645 k-points) on 4 vCPUs (AMD EPYC), summing to 4.0 min.", "r²SCAN relaxation in a fixed cell, 4 runs (cell with vacuum): from 13 s (32 atoms, 12 k-points, 5 steps) to 29 s (48 atoms, 8 k-points, 5 steps) on 16 vCPUs (AMD EPYC), summing to 91 s.", "r²SCAN single point with band energies, 2 runs (bands at 26 k-points, cell with vacuum): 41 s (48 atoms, 20 k-points) and 64 s (72 atoms, 15 k-points) on 16 vCPUs (AMD EPYC).", "r²SCAN single point with band energies, 2 runs (8 atoms, bands at 1 k-point): 4 s (54 k-points) and 5 s (5×5×5 k-mesh) on 4 vCPUs (AMD EPYC).", "HSE06 single point with band energies (8 atoms, 54 k-points, bands at 1 k-point): 7 s on 16 vCPUs (AMD EPYC).", "HSE06 single point, 2 runs (6 k-points, cell with vacuum): 82 s (32 atoms) and 6.8 min (48 atoms) on 16 vCPUs (AMD EPYC).", "Together these used 9.9 vCPU-hours.", "These runs were for 6 cuts of its faces together."]}}